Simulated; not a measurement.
{"formula": "In6WO12", "space_group": "R-3", "property": "surface energy and band edges", "of": {"face": "(0 0 0 1)", "termination": "3 O, with 3 O at 0.52 Å and 3 In at 0.86 Å beneath it as cut"}, "method": {"name": "r²SCAN on a slab, with HSE06 for the band edges that are marked so", "program": "dft", "known_error": "In our tests on ten faces, ionisation energies were on average 0.4 eV off in HSE06 and 0.8 in r²SCAN, and up to 1.1 and 1.7 too low (MgO), and seven faces' affinities 0.3 and 0.4 eV off on average, and up to 0.9 and 1.2; the surface energy is untested."}, "notes": ["The band edges are the crystal's own, and leave out the face's states in the gap.", "The cut breaks 15.3 In–O (2.21 to 2.25 Å) bonds per nm², for the two new faces together.", "The slab is bare and stoichiometric. A learned potential (PET-OMat) chose its cut and starting positions, from which r²SCAN relaxed it, with its middle held. A reconstruction may have been missed.", "The values leave out spin–orbit coupling.", "The remaining notes are on the crystal's structure and ground state.", "The gap in r²SCAN is typically 20 to 30% too narrow, by our tests."], "values": {"surface_energy_J_per_m2": 0.78, "ionisation_energy_eV": 7.32, "electron_affinity_eV": 4.62, "ionisation_energy_hse06_eV": 8.06, "electron_affinity_hse06_eV": 4.36, "gap_at_face_eV": 2.35, "filled_surface_states_above_valence_top_eV": 0.19, "empty_surface_states_below_conduction_bottom_eV": 0.16, "tensile_surface_stress_averaged_over_directions_N_per_m": 3.0, "outer_atoms_move_out_from_slab_middle_A": {"O": -0.01}}, "structure": {"cell": {"a": 9.518, "c": 8.95}, "sites": [["In", "18f", 0.0331, 0.2493, 0.6442], ["W", "3a", 0, 0, 0], ["O", "18f", 0.0167, 0.1766, 0.8813], ["O", "18f", 0.0193, 0.2186, 0.3945]], "relaxed_in": "r²SCAN", "starting_structure": "a measured one from the Crystallography Open Database", "slab": {"atoms": 114, "thickness_A": 17.9, "surface_cell": {"a": 9.52, "b": 9.52, "gamma": 60.0}}}, "ground_state": {"method": "r²SCAN", "program": "dft", "energy_above_hull_meV_per_atom": 7, "magnetic_order": "none"}, "run_times": {"this_property": ["The learned potential PET-OMat, first guess at the structure, which DFT may not use (19 atoms): 6 s on 4 vCPUs (AMD EPYC).", "The learned potential PET-OMat, screening and relaxations of candidate slabs, 3 runs (at most 128 atoms): from 2.0 min (1 face) to 8.5 min (14 faces) on 16 vCPUs (AMD EPYC), summing to 13 min.", "r²SCAN relaxation in a fixed cell, 6 runs (cell with vacuum): from 96 s (38 atoms, 9 k-points, 10 steps) to 6.0 min (95 atoms, 6 k-points, 7 steps) on 16 vCPUs (AMD EPYC), summing to 18 min.", "r²SCAN single point, 8 runs (cell with vacuum): from 15 s (76 atoms, 4 k-points) to 93 s (95 atoms, 12 k-points) on 16 vCPUs, summing to 5.6 min.", "r²SCAN single point, 4 runs: from 6 s (19 atoms, 4×4×4 k-mesh) to 16 s (38 atoms, 4 k-points, cell with vacuum) on 4 vCPUs (AMD EPYC), summing to 42 s.", "r²SCAN single point with band energies, 3 runs (cell with vacuum): from 61 s (57 atoms, 16 k-points, bands at 20 k-points) to 4.6 min (95 atoms, 12 k-points, bands at 20 k-points) on 16 vCPUs (AMD EPYC), summing to 9.4 min.", "r²SCAN single point with band energies (19 atoms, 54 k-points, bands at 1 k-point): 6 s on 4 vCPUs (AMD EPYC).", "HSE06 single point, 4 runs: from 39 s (19 atoms, 54 k-points) to 9.1 min (76 atoms, 4 k-points, cell with vacuum) on 16 vCPUs, summing to 24 min.", "Together these used 19 vCPU-hours.", "These runs were for 3 cuts of its faces together."]}}